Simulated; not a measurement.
{"formula": "IrP2", "space_group": "P2_1/c", "property": "point defect", "of": {"defect": "O on P's site", "site": ["P", "4e", 0.3422, 0.6183, 0.1298]}, "method": {"name": "r²SCAN supercell at one k-point, searched from several starting structures in PBEsol, corrected for its size, and set against HSE06's band edges", "program": "VASP 6.6.1, with our DFT code for the band edges and the permittivity, and pydefect 0.10.1 for the correction"}, "notes": ["O₂ is taken as no richer than at 1000 K and 1 bar, and all else is at 0 K."], "caution": "Some of these results are doubtful; see the notes after them.", "values": {"host_band_gap_eV": 1.17, "stable_charges": [1, 0], "further_charges_may_be_stable": true, "transition_levels": [{"charges": "+1/0", "above_valence_band_eV": 0.78, "below_conduction_band_eV": 0.39}], "formation_energy_with_fermi_level_at_valence_band_top_eV": {"+1": 1.06, "0": 1.84, "-1": 3.04, "-3": 5.83}, "formation_energy_with_fermi_level_in_mid_gap_eV": 1.64, "growth_for_these_energies": {"favours_the_defect": "most", "chemical_potentials_from_elements_at_0_K_eV": {"O": -2.49, "P": -1.18}, "in_equilibrium_with": ["solid Ir₂P from the Materials Project", "solid P₂O₅ from the Materials Project"]}, "unpaired_electrons": {"+1": 0, "0": 1}, "capture_of_a_carrier": {"charge_before": 0, "captures": "hole", "zero_phonon_line_eV": 0.78, "relaxation_energy_eV": 0.13, "mean_phonon_energy_meV": 35, "huang_rhys_factor": 3.7, "classical_barrier_to_nonradiative_capture_eV": 0.8, "emission_peak_if_radiative_eV": 0.65, "emission_width_at_300_K_eV": 0.21}}, "structure": {"cell": {"a": 5.771, "b": 5.806, "c": 5.87, "beta": 111.32}, "sites": [["Ir", "4e", 0.2278, 0.0011, 0.2085], ["P", "4e", 0.1654, 0.1235, 0.8119], ["P", "4e", 0.3422, 0.6183, 0.1298]], "relaxed_in": "r²SCAN", "starting_structure": "a calculated one from the Materials Project"}, "ground_state": {"method": "r²SCAN", "program": "our DFT code", "energy_above_hull_meV_per_atom": 0, "magnetic_order": "none"}, "notes_on_the_results": {"notes": ["Charges from +1 to −3 were calculated, in a supercell of 72 atoms whose images lie 11.0 Å apart. There, at one mean-value k-point, away from Γ, VASP relaxed 21 defect structures with PBEsol, and then, with r²SCAN, the best at each charge that the defect held. A relaxation stops, often at its first step in the second functional, once it is predicted to gain under 4 meV more in the first or 8 meV in the second, and that gain is counted. One that runs out of steps may have up to 50 meV left. The size correction (after Kumagai and Oba) uses a static permittivity of 20 to 22 by axis. Of two sites it is on the one that is lowest at a charge of +1, by 0.32 eV in PBEsol. Its other charges were started only there, and on another site its levels may differ.", "Aligned by the mean electrostatic potential, HSE06's valence-band top lies 0.28 eV below r²SCAN's, and its conduction-band bottom 0.14 eV above r²SCAN's, whose gap is 0.75 eV with the supercell's settings. These values leave out spin–orbit coupling, which hardly changes the ground state's gap. Unless it is said below, a deep level stays put while those edges move, so its depth changes by that edge's shift.", "No negative state was found to be stable in the gap (though the crossing (0/−1) lies only 0.03 eV inside the conduction band).", "At a charge of +1, it has 1 P at 1.68 Å and 3 Ir at 2.50 to 2.60 Å, where P had 1 P at 2.22 Å and 3 Ir at 2.41 Å, and lies 0.4 Å off the site. At a charge of 0, with one unpaired electron and 35% of the atoms' spin on one Ir, it has 1 P at 1.63 Å and 1 Ir at 2.44 Å, where P had 1 P at 2.22 Å and 3 Ir at 2.41 Å (of which 2 Ir are now 2.67 to 2.76 Å away), and lies 0.5 Å off the site.", "At a charge of 0 the defect can capture a hole from the valence-band top, which frees 0.78 eV. The atoms then move, by 1.8 amu^½ Å in mass-weighted distance, and give 0.13 eV to phonons, so the emission peaks at 0.65 eV. Of that relaxation, 0.03 eV is the correction for the cell's size, mostly for the ions' polarisation beyond it. The motion and its forces are only those within the cell. By the forces that set off that motion, the phonons' mean energy is 35 meV, and so the Huang–Rhys factor is 3.7. That makes the band 0.16 eV wide at half its height in the cold, and 0.21 eV at 300 K. The two states' parabolas cross 0.80 eV up, which is the classical barrier to capture without light. Any error in HSE06's gap passes into these energies. Stiff modes rule the phonons' mean energy, so the Huang–Rhys factor is a lower bound. In our tests in GaN, this method's emission peaks were 0.15 to 0.9 eV too low.", "At a charge of −1 the extra electrons spread widely from each of the search's usual starting structures that settled in PBEsol, whose conduction band lies too low. So four distorted starting structures were relaxed again at a k-point where that band lies 0.10 eV higher. The lowest structure that kept those electrons localised gave no such state back at the usual k-point, with its atoms held. A DX centre isn't ruled out.", "These numbers aren't settled, and are only for information. With the Fermi level at the valence-band top, the formation energy came out at 4.23 eV at a charge of −2.", "At a charge of −1 and −3, where it isn't stable, the last carriers may be the band's own, which only so small a cell holds near the defect. Only the nearest neighbours are listed, so longer bonds may be left out.", "The remaining notes are on the crystal's structure and ground state.", "At its size, the gap in r²SCAN is typically 20 to 40% too narrow, by our tests, and can be under half the real one."], "on_the_method": {"known_error": "Twenty donors' levels were 0.15 eV from measured ones on average, but the seven deeper than 0.1 eV were 0.4 off and the worst 1.4; formation energies were 0.5 eV off for Schottky and Frenkel pairs, nearly all in halides, and a like calculation of neutral oxygen vacancies was 0.8 eV off."}}, "run_times": {"this_property": ["Our DFT code, r²SCAN single point (12 atoms, 48 k-points): 7 s on 4 vCPUs (AMD EPYC).", "Our DFT code, HSE06 single point with band energies (12 atoms, 80 k-points, bands at 5 k-points): 1.7 min on 16 vCPUs (AMD EPYC).", "Our DFT code, r²SCAN single point with band energies (12 atoms, 96 k-points, bands at 4 k-points): 13 s on 4 vCPUs (AMD EPYC).", "Our DFT code, r²SCAN DFPT Γ-point phonons, permittivity and Born charges with their ground state (12 atoms, 80 k-points, further k-points of its own for the field's response): 34 s on 16 vCPUs (AMD EPYC).", "pydefect, finite-size charge corrections, 26 runs: 2 to 3 s each on 4 vCPUs (AMD EPYC), summing to 53 s.", "Its runs, timed or not, include those on the perfect crystal, and any on an element, but not those behind its hull of competing phases."]}}